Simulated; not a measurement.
{"formula": "RbV5S8", "space_group": "Cm", "property": "lattice thermal conductivity", "of": {"temperature_K": 300}, "method": {"name": "the phonons' Boltzmann equation with three-phonon, four-phonon and isotope scattering but none by spins, and wave-like tunnelling between branches, on forces from r²SCAN", "program": "The DFT code, phono3py 4.13 and FourPhonon 1.3, with our own scripts for the force constants", "known_error": "In our test of r²SCAN near 300 K on 44 crystals that are bonded in three dimensions, it lay typically 13% above single crystals' measured values and 50% above polycrystals', and one in ten was off by a factor of 2. None of those was a metal or a magnet, or held hydrogen."}, "notes": ["The crystal is taken as perfectly ordered, and any mixing of its elements on one kind of site, as in a solid solution, would usually lower the conductivity, and greatly if their masses differ widely.", "The conductivity is a mean over directions, for the perfect lattice as it is at 0 K, whether or not that survives to this temperature.", "The force constants were fitted to the forces in 142 randomly displaced supercells, without the long-range forces of Born charges, for which the crystal's gap in r²SCAN is too narrow.", "The forces are those of the ferrimagnetic state that was calculated, at 0 K. Heat that the spins carry is left out, and so is their scattering of phonons. That scattering would lower the lattice's part, above all where the spins are disordered. In our test at 300 K, MnF₂, MnO and MnTe, and NiO and Fe₂O₃ with a U, came out at 0.7 to 1.4 times their measured conductivities, but Cr₂O₃ at 3.4 times.", "The strongest bonds set the cubic forces' share, which says little of a loosely held atom.", "The carriers' medians are weighted by the heat that each mode carries, and that of the free path needn't be the product of the other two. These medians follow whichever modes still carry the heat, so more scattering can raise them.", "The carriers' speed along a direction is only its part that way, and the figures that name no direction are of the mean.", "Branches are counted from the lowest at each wavevector.", "The phonons' mesh has 630 wavevectors, and a listed mode's share of the heat is that of all its equivalent wavevectors together. The modes nearest Γ also stand for the longer waves that the mesh misses, so their shares, and those of the lowest frequencies, depend on the mesh.", "Tunnelling between branches is in the conductivity, and is left out of the shares of the heat and of the medians.", "An element's sites are numbered in the order in which the structure lists them.", "The heat capacity and the diffusivity too are the vibrations' alone.", "Wavevectors q are in the reciprocal axes of the conventional cell.", "The remaining notes are on the crystal's structure and ground state.", "r²SCAN can choose the wrong magnetic order, or give one to a crystal that really has none."], "caution": "The crystal's structure or ground state is in some doubt; see the notes after the results.", "structure": {"cell": {"a": 17.731, "b": 3.512, "c": 8.651, "beta": 105.04}, "sites": [["Rb", "2a", 0, 0, 0], ["V", "2a", 0.1527, 0, 0.4888], ["V", "2a", 0.214, 0, 0.856], ["V", "2a", 0.508, 0, 0.498], ["V", "2a", 0.7913, 0, 0.1542], ["V", "2a", 0.8438, 0, 0.5225], ["S", "2a", 0.0764, 0, 0.6681], ["S", "2a", 0.2606, 0, 0.3424], ["S", "2a", 0.3387, 0, 0.0165], ["S", "2a", 0.4163, 0, 0.6743], ["S", "2a", 0.5883, 0, 0.3219], ["S", "2a", 0.666, 0, 0.9922], ["S", "2a", 0.7388, 0, 0.6644], ["S", "2a", 0.9263, 0, 0.3445]], "relaxed_in": "r²SCAN", "starting_structure": "a calculated one from the Materials Project"}, "values": {"conductivity_W_per_m_K": 4.3, "conductivity_by_axis_W_per_m_K": {"a": 3.0, "b": 7.1, "c": 2.8}, "principal_conductivities_W_per_m_K": [2.7, 3.2, 7.1], "isotopically_pure_conductivity_W_per_m_K": 4.3, "conductivity_in_100_nm_grains_W_per_m_K": 2.9, "conductivity_by_axis_within_one_100_nm_grain_W_per_m_K": {"a": 1.8, "b": 5.2, "c": 1.6}, "frequency_below_which_heat_is_carried_in_100_nm_grains_cm-1": {"50%": 79, "90%": 171}, "percent_of_heat_by_the_lowest_three_branches_in_100_nm_grains": 51, "lattice_thermal_diffusivity_mm2_per_s": 2.2, "isochoric_heat_capacity_MJ_per_m3_K": 1.99, "heat_carriers": {"median_free_path_nm": 41, "median_speed_km_per_s": 2.9, "median_lifetime_ps": 13, "percent_of_heat_capacity_that_carries_half_the_heat": 0.84}, "heat_carriers_along_the_best_direction": {"median_speed_km_per_s": 2.0, "median_lifetime_ps": 8.5, "percent_of_heat_capacity_that_carries_half_the_heat": 1.6}, "heat_carriers_along_the_worst_direction": {"median_speed_km_per_s": 2.3, "median_lifetime_ps": 20, "percent_of_heat_capacity_that_carries_half_the_heat": 0.19}, "frequency_below_which_heat_is_carried_cm-1": {"50%": 54, "90%": 140}, "percent_of_heat_by_frequency_cm-1": {"0 to 40": 32, "40 to 60": 23, "60 to 80": 10, "80 to 100": 12, "100 to 120": 8, "120 to 140": 5, "140 to 160": 2, "160 to 180": 2, "180 to 200": 3, "over 200": 3}, "percent_of_heat_by_branch": {"1": 21, "2": 19, "3": 25, "4": 4, "5": 5, "6": 6, "7 to 42": 20}, "modes_that_carry_the_most_heat": [{"branch": 3, "at": "q = (0, 1/15, 0)", "equivalent_wavevectors": 2, "frequency_cm-1": 39, "speed_km_per_s": 5.8, "lifetime_ps": 48, "percent_of_heat": 3.8}, {"branch": 3, "at": "q = (0, 0, 1/7)", "equivalent_wavevectors": 2, "frequency_cm-1": 31, "speed_km_per_s": 5.5, "lifetime_ps": 45, "percent_of_heat": 2.7}, {"branch": 3, "at": "q = (1/3, 0, 0)", "equivalent_wavevectors": 2, "frequency_cm-1": 35, "speed_km_per_s": 5.2, "lifetime_ps": 38, "percent_of_heat": 2.3}, {"branch": 3, "at": "q = (1/3, 1/15, −1/7)", "equivalent_wavevectors": 4, "frequency_cm-1": 51, "speed_km_per_s": 4.9, "lifetime_ps": 24, "percent_of_heat": 2.1}, {"branch": 3, "at": "q = (1/3, 1/15, 0)", "equivalent_wavevectors": 4, "frequency_cm-1": 52, "speed_km_per_s": 5.2, "lifetime_ps": 19, "percent_of_heat": 2.1}, {"branch": 2, "at": "q = (0, 1/15, 1/7)", "equivalent_wavevectors": 4, "frequency_cm-1": 30, "speed_km_per_s": 3.3, "lifetime_ps": 44, "percent_of_heat": 1.8}, {"branch": 3, "at": "q = (0, 1/15, 1/7)", "equivalent_wavevectors": 4, "frequency_cm-1": 50, "speed_km_per_s": 5.6, "lifetime_ps": 15, "percent_of_heat": 1.7}, {"branch": 3, "at": "q = (1/3, 0, −1/7)", "equivalent_wavevectors": 2, "frequency_cm-1": 38, "speed_km_per_s": 5.0, "lifetime_ps": 30, "percent_of_heat": 1.7}], "heat_capacity_weighted_anharmonic_linewidth_percent_of_frequency": 1.3, "cubic_forces_at_classical_thermal_displacements_percent_of_harmonic": 17, "four_phonon_percent_of_heat_carrying_phonons_scattering": 8, "tunnelling_percent_of_conductivity": 4}, "ground_state": {"method": "r²SCAN", "program": "dft", "energy_above_hull_meV_per_atom": 0, "magnetic_order": "ferrimagnetic", "kind_of_order_is_decided_in_this_method": false}, "notes_on_the_results": {"notes": ["The direction of the lowest principal value lies 20° from c.", "The conductivity would be 9% higher without four-phonon scattering, and 1% lower in the relaxation-time approximation.", "Our own correction for the longest sound waves, which phono3py's mesh samples poorly, gives 13% of the conductivity.", "The grains' walls are taken to scatter every phonon. The conductivity in grains includes 0.16 W/(m K) of tunnelling, which was calculated again with the walls' scattering added to the modes' widths. The values by axis within one grain include tunnelling.", "Tunnelling isn't calculated again for the mean values without four-phonon scattering and with one isotope of each element, but is held at 0.16 W/(m K).", "By the fitted force constants, the lowest optical mode at Γ is 72 cm⁻¹, moving the atoms mostly along a, with 68% of its kinetic energy on Rb, 16% on V and 15% on S; and the lowest mode of the waves that double the cell, at q = (0, 0, 1/2), is 47 cm⁻¹, moving the atoms mostly along a, with 52% of its kinetic energy on S (11% on S5) and 48% on V (15% on V3 and 15% on V1). A mode can be low because its atoms are heavy, so these shares needn't show which atom is held most loosely.", "A separate calculation of its harmonic spectrum, by frozen waves, found no imaginary mode at its own wavevectors.", "The remaining notes are on the crystal's structure and ground state.", "The crystal's relaxation began in space group C2/m with 14 atoms in the primitive cell, and didn't keep that symmetry.", "The magnetic order is undecided, since the order that was lowest in rougher runs has no final run on this structure.", "The pattern of the opposed spins is in doubt, since the order that was lowest in rougher runs seems to lack a change of structure by which the ground state gained.", "Against the structure on which the magnetic orders were first compared, the lowest one's relaxation shifts atoms by up to 0.13 Å.", "Calculated moments can open a gap as narrow as this crystal's in one that is really a metal, as r²SCAN's do in TaSe₂, though a real gap may also be wider."]}, "run_times": {"this_property": ["Drawing of randomly displaced supercells: 2 s on 4 vCPUs (AMD EPYC).", "r²SCAN single point, 146 runs (spin-polarised): from 31 s (42 atoms, 21 k-points) to 3.5 min (70 atoms, 32 k-points) on 16 vCPUs, summing to 3.6 h.", "phono3py and FourPhonon, phonon Boltzmann transport with three-phonon scattering and randomly sampled four-phonon processes, after a fit of force constants to given forces (14 atoms, 630 three-phonon q-points): 12 min on 16 vCPUs (AMD EPYC).", "Together these used 61 vCPU-hours."]}}